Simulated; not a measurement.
{"formula": "MgFe3O(PO4)3", "space_group": "P2_1/m", "property": "band gap", "method": {"name": "HSE06, without phonons or spin–orbit coupling", "program": "dft", "known_error": "In our tests on 44 magnetic insulators of 3d metals, HSE06 missed the measured gap, mostly an edge of absorption, by 0.7 eV on average, and was usually too wide."}, "notes": ["The least direct gap is taken within one spin.", "Excitations within a partly filled d shell can absorb light far below this gap.", "Coordinates of k are in the reciprocal axes of the conventional cell.", "The remaining notes are on the crystal's structure and ground state.", "r²SCAN+U can choose the wrong magnetic order, or give one to a crystal that really has none."], "structure": {"cell": {"a": 7.54, "b": 6.294, "c": 9.912, "beta": 100.49}, "sites": [["Mg", "2e", 0.3651, 0.25, 0.8128], ["Fe", "2a", 0, 0, 0], ["Fe", "2e", 0.3493, 0.25, 0.2107], ["Fe", "2e", 0.7854, 0.25, 0.427], ["P", "2e", 0.2196, 0.25, 0.5043], ["P", "2e", 0.6759, 0.25, 0.1046], ["P", "2e", 0.728, 0.25, 0.7573], ["O", "2e", 0.0306, 0.25, 0.4158], ["O", "2e", 0.122, 0.25, 0.099], ["O", "2e", 0.3553, 0.25, 0.4077], ["O", "2e", 0.4896, 0.25, 0.0139], ["O", "2e", 0.6251, 0.25, 0.2494], ["O", "2e", 0.7773, 0.25, 0.6163], ["O", "2e", 0.9062, 0.25, 0.8655], ["O", "4f", 0.2158, 0.5445, 0.9054], ["O", "4f", 0.2498, 0.0619, 0.6057], ["O", "4f", 0.3904, 0.5622, 0.2167]], "relaxed_in": "r²SCAN+U (U = 2.5 eV on Fe)", "starting_structure": "a calculated one from the Materials Project"}, "values": {"band_gap_eV": 3.27, "gap_type": "between opposite spins", "valence_top_at": "zone-boundary point k = (0.5, 0, −0.5)", "conduction_bottom_at": "zone-boundary point k = (0, 0, 0.5)", "least_direct_gap_eV": 3.48, "least_direct_gap_at": "zone-boundary point k = (0, 0, 0.5)", "sizes_of_the_largest_moments_within_atomic_spheres_μB": {"Fe": 4.06, "O": 0.12}}, "ground_state": {"method": "r²SCAN+U", "program": "dft", "energy_above_hull_meV_per_atom": 34, "band_gap_eV": 2.29, "magnetic_order": "ferrimagnetic"}, "notes_on_the_results": {"notes": ["The valence top is in the majority spin, and the conduction bottom in the other."]}, "run_times": {"this_property": ["HSE06 single point with band energies (40 atoms, 18 k-points, bands at 7 k-points, spin-polarised): 82 s on 16 vCPUs (AMD EPYC)."]}}